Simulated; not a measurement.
{"formula": "KNa2AgO2", "space_group": "Pnnm", "property": "spin–orbit splittings at the band edges", "method": {"name": "r²SCAN with spin–orbit coupling", "program": "dft", "known_error": "In our tests on 11 semiconductors with no atom heavier than tellurium, r²SCAN's split-off energies were typically 5% under the measured ones (in Carrier and Wei, arXiv:cond-mat/0403409), while its gaps are usually too narrow, and its spin splittings have had only one test against measurement (Sakano et al., arXiv:1205.3005)."}, "notes": ["The bands, and so the gap, were made self-consistent with spin–orbit coupling, with no atom moved.", "The crystal has an inversion, which with time reversal keeps every level twofold, so no band's spins are split.", "Coordinates of k are in the reciprocal axes of the conventional cell.", "The remaining notes are on the crystal's structure and ground state.", "r²SCAN puts Cu's and Ag's filled d levels too high, so such a compound's gap is typically 0.8 to 1.5 eV too narrow, and can close."], "values": {"r²SCAN_gap_without_the_coupling_eV": 2.17, "r²SCAN_gap_with_the_coupling_eV": 2.16, "valence_top_at": "zone-boundary point k = (0.5, 0.5, 0)", "conduction_bottom_at": "Γ", "valence_spin_splitting_meV": 0, "valence_spin_splitting_coefficient_α_eV_Å": 0, "conduction_spin_splitting_meV": 0, "conduction_spin_splitting_coefficient_α_eV_Å": 0}, "structure": {"cell": {"a": 5.494, "b": 10.142, "c": 3.866}, "sites": [["K", "2a", 0, 0, 0], ["Na", "4g", 0.407, 0.2324, 0], ["Ag", "2c", 0, 0.5, 0], ["O", "4g", 0.2505, 0.6465, 0]], "relaxed_in": "r²SCAN", "starting_structure": "a calculated one, made by putting other elements into a structure from the Materials Project or the Crystallography Open Database and relaxing it with the learned potential PET-OMat"}, "ground_state": {"method": "r²SCAN", "program": "dft", "energy_above_hull_meV_per_atom": 8, "magnetic_order": "none"}, "notes_on_the_results": {"notes": ["Without the coupling, neither edge is a threefold level that lies clear of the other bands, so no split-off energy is given."]}, "run_times": {"this_property": ["r²SCAN+SOC single point with band energies (12 atoms, 48 k-points, with a search for the band edges over many further k-points): 7 s on 16 vCPUs (AMD EPYC)."]}}